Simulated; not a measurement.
{"formula": "Na3BiNp2Se6", "space_group": "C2/m", "property": "magnetic ground state among collinear orders", "method": {"name": "r²SCAN+rVV10", "program": "dft", "known_error": "On compounds of Ce, Yb and the actinides in our tests, it told rightly whether a magnet has a net moment or is an antiferromagnet in 29 of 41, and gave moments to 30 of 43 that have no magnetic order."}, "notes": ["The moments are spins alone, and a site's is that within a sphere whose radius is about 0.4 of its atom's shortest bond.", "The values with spin–orbit coupling rest on a further run, with no atom moved and the spins started along c. All the others leave it out. A small change in an actinide's spin doesn't show that the coupling matters little.", "A partly filled 5f shell has several states in r²SCAN, and a calculation can end in one that is up to 0.1 eV per atom above the lowest, with another gap and another ranking of the magnetic orders.", "The moments on neptunium are the spins alone, without the orbital moment, which opposes the spin and is usually as large or larger. The real moments on neptunium, and their order, may be quite different, or they may vanish.", "r²SCAN puts the filled 5f levels of neptunium too high and the empty ones too low, so the real gap may be much wider than r²SCAN's.", "The ground state's band edges weren't searched for again with spin–orbit coupling, so its gap with that may be too wide. The ground state's two gaps alone don't show whether spin–orbit coupling has inverted the bands.", "With spin–orbit coupling a gap in r²SCAN+rVV10 is usually too narrow, unless the bands are inverted, so it needn't be nearer the real one than the gap without."], "caution": "Some of these results are doubtful; see the notes after them.", "values": {"magnetic_order": "antiferromagnetic", "kind_of_order_is_decided_in_this_method": false, "net_moment_μB_per_formula_unit": 0.0, "site_moments_μB": {"Np": [3.74, -3.74]}, "with_spin_orbit": {"sizes_of_spin_moments_μB": {"Np": 3.6}}, "without_it_on_the_same_k_points": {"sizes_of_spin_moments_μB": {"Np": 3.74}}, "list_of_orders_from_another_structure_or_filling": [{"order": "the ground state's order (spins opposed in none of the Np–Np pairs at 4.23 Å, all at 4.25 Å, all at 7.28 Å and none at 7.30 Å)", "energy_meV_per_magnetic_atom": -212}, {"order": "spins opposed in half of the Np–Np pairs at 4.23 Å, none at 4.25 Å, 3/4 at 7.28 Å and all at 7.30 Å", "energy_meV_per_magnetic_atom": -209}, {"order": "spins opposed in half of the Np–Np pairs at 4.23 Å, all at 4.25 Å, 1/4 at 7.28 Å and all at 7.30 Å", "energy_meV_per_magnetic_atom": -208}, {"order": "spins opposed in half of the Np–Np pairs at 4.23 Å, all at 4.25 Å, 3/4 at 7.28 Å and all at 7.30 Å", "energy_meV_per_magnetic_atom": -208}, {"order": "spins opposed in all of the Np–Np pairs at 4.23 Å, none at 4.25 Å, half at 7.28 Å and none at 7.30 Å", "energy_meV_per_magnetic_atom": -205}, {"order": "parallel spins", "energy_meV_per_magnetic_atom": 0}]}, "structure": {"cell": {"a": 7.347, "b": 12.654, "c": 7.288, "beta": 109.37}, "sites": [["Na", "2a", 0, 0, 0], ["Na", "4g", 0, 0.3372, 0], ["Bi", "2d", 0, 0.5, 0.5], ["Np", "4h", 0, 0.1684, 0.5], ["Se", "4i", 0.246, 0, 0.7384], ["Se", "8j", 0.2473, 0.3334, 0.7409]], "relaxed_in": "r²SCAN+rVV10", "starting_structure": "a calculated one from the Alexandria database"}, "ground_state": {"method": "r²SCAN+rVV10", "program": "dft", "energy_above_hull_meV_per_atom": 2}, "notes_on_the_results": {"notes": ["By their coarse meshes of k-points, the list's energies can be several meV off.", "The runs in the list of orders had another structure, spin state or filling of the orbitals than the ground state, so their energies don't measure the coupling of its spins.", "Spins are parallel out to 4.21 Å, and opposed in all of the Np–Np pairs at 4.26 Å.", "This is the lowest state found from 14 collinear starts. The list's distances and energies, per Np, are from rougher runs with fewer k-points, on the structure relaxed from parallel spins. With the two compared states relaxed and with the full k-points, this state lies 213 meV per Np below parallel spins. The list leaves out further states, from −206 up.", "A run with spin–orbit coupling can settle in several states, so it was started both afresh and from the saved density of a run without the coupling. The start from the density gives the values with the coupling, since it ended 184 meV per Np atom below the fresh start, which had a gap of 0.37 eV. These starts can't rule out a still lower state. Each run that read the density was on the DFT code, and its time includes a repeat of the run that saved it.", "Its orders lie further apart than couplings of spins could put them, mostly by their fillings of the 5f orbitals, so the order is in doubt."]}}